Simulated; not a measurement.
{"formula": "Nd2Bi", "space_group": "I4/mmm", "property": "plasma frequency and Fermi velocity", "method": {"name": "r²SCAN+rVV10", "program": "Our DFT code and BoltzTraP2 26.3.1", "known_error": "In our tests on 28 metals, its plasma frequencies missed the measured ones by 13% in the median and were mostly too high, most of all in the magnets Fe and FeSn, at 1.7 and 2.6 times the measured."}, "notes": ["BoltzTraP2 interpolated the bands from 1635 irreducible k-points. The sums over the Fermi surface are at 300 K, without spin–orbit coupling. The plasma frequency is Drude's, unscreened. All electrons are taken to have one mean free path λ, which isn't calculated. Correlations that make electrons heavier are left out.", "These are the figures of the magnetic order that is given, and can change much with that order.", "The remaining notes are on the crystal's structure and ground state.", "Nd is calculated as trivalent, with its 4f electrons held in the core, so their moment and levels are left out. Its PAW file is pslibrary's, regenerated with an added f projector that was set by agreement with VASP.", "The ground state's values with spin–orbit coupling are our DFT code's without it, plus the changes that VASP finds in r²SCAN, since our DFT code can't add it with our PAW files that hold 4f electrons in the core."], "caution": "The crystal's structure or ground state is in some doubt; see the notes after the results.", "values": {"plasma_frequency_eV": 2.88, "rms_fermi_velocity_1e5_m_per_s": 3.54, "resistivity_times_mean_free_path_1e-16_ohm_m2": 23.9, "lowest_plasma_frequency_eV": 1.9, "highest_plasma_frequency_eV": 3.26, "resistivity_times_mean_free_path_along_best_axis_1e-16_ohm_m2": 19.7, "resistivity_times_mean_free_path_along_worst_axis_1e-16_ohm_m2": 42.3, "spin_polarisation_of_current_percent": 32}, "structure": {"cell": {"a": 4.59, "c": 18.043}, "sites": [["Nd", "4c", 0, 0.5, 0], ["Nd", "4e", 0, 0, 0.1797], ["Bi", "4e", 0, 0, 0.3616]], "relaxed_in": "r²SCAN+rVV10", "starting_structure": "a calculated one from the Materials Project"}, "ground_state": {"method": "r²SCAN+rVV10", "program": "our DFT code", "energy_above_hull_meV_per_atom": 0, "magnetic_order_without_4f_moments": "ferromagnetic"}, "notes_on_the_results": {"notes": ["The plasma frequency is 3.26 eV in the ab plane and 1.90 along c, with a root mean square of 2.88.", "The resistivity times λ is 19.7 × 10⁻¹⁶ Ω m² in the ab plane and 42.3 along c, with a harmonic mean of 23.9.", "The mean plasma frequency is 2.33 eV for the majority spin and 1.68 eV for the minority spin, which add in squares. In these sums the two spins have 0.26 and 0.54 states per eV and atom, with root-mean-square velocities of 5.00 and 2.53 × 10⁵ m/s. With one relaxation time, the current's spin polarisation is 32%, in favour of the majority spin.", "The remaining notes are on the crystal's structure and ground state.", "DFT often gives a metal weak moments, outside its 4f shells, that the real one lacks, so this one's may not be real."]}, "run_times": {"this_property": ["Our DFT code, r²SCAN+rVV10 single point with band energies, 10 runs (6 atoms, 512 k-points, spin-polarised): from 22 s (bands at 108 k-points) to 37 s (bands at 638 k-points) on 16 vCPUs (AMD EPYC), summing to 4.9 min.", "BoltzTraP2, band interpolation and Boltzmann transport, 5 runs (6 atoms, 10 bands): from 3 s (48 irreducible k-points) to 19 s (1,635 irreducible k-points) on 4 vCPUs (Intel Xeon), summing to 36 s.", "Together these used 80 vCPU-minutes."]}}